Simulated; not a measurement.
{"formula": "ZrS2", "space_group": "P-3m1", "property": "relaxed structure and ground state", "method": {"name": "B3LYP", "program": "dft", "in_general": "The crystal is relaxed with density functional theory in a plane-wave PAW code, using B3LYP, a hybrid functional that was fitted to molecules, with a fifth of exact exchange, with spin. DFT starts from a learned potential's guess (PET-MAD or PET-OMat) where that lies near the starting structure, and from the starting structure too where the guess goes far. A few collinear magnetic orders are tried wherever a moment survives, and the relaxation keeps the starting symmetry unless such an order lowers it. All this is at 0 K, for perfectly ordered crystals, without zero-point energy, spin–orbit coupling, a Hubbard U or long-range dispersion forces. Here r²SCAN relaxes each crystal first and searches its magnetic orders. B3LYP then relaxes it again on a coarser k-mesh, and its energy is corrected to the usual mesh by the change that r²SCAN shows between the two. In HSE06, where we tested it, that leaves an error of about 2 meV per atom in an insulator, and up to 20 in a metal. Where both functionals give a crystal no moments and a gap of over 0.15 eV, and r²SCAN shows that the coarser mesh displaces its structure, that is corrected in the same way."}, "caution": "Some of these results are doubtful; see the notes after them.", "structure": {"cell": {"a": 3.745, "c": 8.987}, "sites": [["Zr", "1a", 0, 0, 0], ["S", "2d", "1/3", "2/3", 0.1584]], "relaxed_in": "B3LYP", "starting_structure": "a calculated one from the Materials Project", "before_relaxation": {"space_group": "P-3m1", "cell": {"a": 3.691, "c": 6.041}, "sites": [["Zr", "1a", 0, 0, 0], ["S", "2d", "1/3", "2/3", 0.2379]]}}, "values": {"volume_Å3_per_atom": 36.38, "density_g_per_cm3": 2.36, "formation_energy_eV_per_atom": -1.825, "band_gap_eV": 2.59, "least_direct_gap_eV": 2.97, "magnetic_order": "none"}, "notes_on_the_results": {"notes": ["Relaxed ZrS₂: space group P-3m1, 3 atoms in the primitive cell, 36.38 Å³ per atom, 2.36 g/cm³", "Neighbours: Zr has 6 S at 2.59 Å [ZrS₆ octahedron]. S has 3 Zr at 2.59 Å. The shortest Zr–Zr distance is 3.74 Å.", "The strongest bonds, judged by their lengths, form layers, and the shortest contact between those is S–S at 6.51 Å.", "Formation energy: −1.825 eV per atom, from hcp Zr (space group P6_3/mmc) and orthorhombic S₈ (space group Fddd).", "Magnetism: no moments.", "r²SCAN had relaxed the crystal to 23.99 Å³ per atom.", "Band gap (B3LYP): 2.59 eV, indirect, from Γ to L. The least direct gap is 2.97 eV, at Γ. On this structure r²SCAN's gap is 1.69 eV, and its least direct gap is 2.04 eV."], "on_the_method": {"caveats": ["Its layers, chains or molecules are all but unbound in this functional, so its volume probably depends on where the relaxation stopped."]}}, "run_times": {"this_calculation": ["r²SCAN single point, 3 runs (3 atoms): from 2 s (75 k-points) to 4 s (576 k-points) on 4 vCPUs (Intel Xeon), summing to 9 s.", "r²SCAN relaxation, 2 runs (3 atoms, 6 steps): 5 s (144 k-points) and 12 s (600 k-points) on 4 vCPUs (Intel Xeon).", "B3LYP relaxation, 2 runs (3 atoms, 75 k-points): 17 s (2 steps) and 72 s (22 steps) on 16 vCPUs (AMD EPYC).", "r²SCAN single point with band energies, 2 runs (3 atoms, 72 k-points): 3 s (bands at 99 k-points) and 3 s (bands at 27 k-points) on 4 vCPUs.", "B3LYP single point with band energies (3 atoms, 72 k-points, bands at 3 k-points): 9 s on 16 vCPUs (AMD EPYC).", "Together these used 28 vCPU-minutes."]}}